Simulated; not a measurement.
{"material": "amorphous Al₀.₈Hf₀.₂O₀.₉₇N₀.₄₂ on GaN", "family": "amorphous insulators on GaN and silicon carbide", "design": {"channel": "GaN", "host": "Al", "guest": "Hf", "share": 0.2, "nitrogen": 0.3}, "what": "one cell of amorphous Al₀.₈Hf₀.₂O₀.₉₇N₀.₄₂", "formula": "Al41Hf10N21O50", "method": "Quenched from the melt with the learned potential PET-MAD, which also gave the vibrations, and relaxed with its cell in r²SCAN (our DFT code). The gap with vibrations is from one snapshot, so its difference from the gap at rest is noisy. A gap is at Γ. It passes over one filled level for every 20 anions, and up to as many empty ones that are spread over fewer than ten atoms. The optical permittivity is from r²SCAN in VASP.", "check_against_measurements": {"summary": "Barriers for holes were compared with 18 photoemission values from three groups, mostly of simple oxides on GaN. A change of insulator within one group's values was 0.63 eV off, against 1.03 eV for predicting no change, but among the metal oxides alone it was hardly better than predicting no change. Barriers for electrons failed the same check (1.6 eV off, no better than no change), and oxynitrides, the interface's own dipole and the other properties are unchecked.", "properties": {"barrier for holes": {"bar": "missed, with an error in a change of 0.63 eV, where 0.5 was allowed and predicting no change gives 1.03", "least_change_taken_as_resolved": "0.65 eV"}}, "failed": {"barrier for electrons": "an error in a change of 1.63 eV, against a bar of 0.50 and 1.60 for predicting no change"}}, "known_limit": "Against 12 measured cases on GaN and SiC, ten of this method's conduction edges were within about 0.8 eV, as often high as low. MgO's was about 3 eV too low, and that of an oxide of Al and Ti 1.5 eV too high. So a change in the barrier for electrons between insulators was no better than predicting none.", "caveats": ["By our own rule, a cell is partly crystallised if its cations' strongest Bragg peak is over half a perfect crystal's. Glassy ones have 0.15 to 0.4 of it, and some lie between.", "The hybrid's gaps of these glasses can miss those of real films by about 2 eV either way. Silica's is 9.9 eV against a measured 8.9 (Afanas'ev and Stesmans, 2000), and MgO's barriers on GaN are 2.3 eV for holes and 0.1 for electrons, against a measured 1.2 and 2.8 (Supardan and colleagues, 2019)."], "quench_ps": 14.1, "partly_crystallised": false, "gap_ev": {"r2scan": 3.432, "hse06": 4.242, "dielectric_dependent_pbe0": 5.282, "dielectric_dependent_pbe0_with_vibrations": 5.192}, "cations": {"Al": {"anions_around": 4.268, "median_bond_angstrom": 1.839}, "Hf": {"anions_around": 6.2, "median_bond_angstrom": 2.158}}, "largest_force_left_ev_angstrom": 0.02, "structure_from_learned_potential": {"lattice_angstrom": [[11.374, 0.0, 0.0], [0.0, 11.374, 0.0], [0.0, 0.0, 11.374]], "sites_fractional": [["Hf", 0.6384, 0.2453, 0.8291], ["O", 0.546, 0.3148, 0.9645], ["N", 0.7271, 0.0812, 0.8413], ["O", 0.3425, 0.5385, 0.6123], ["N", 0.0199, 0.239, 0.0399], ["O", 0.4827, 0.6252, 0.3426], ["O", 0.93, 0.467, 0.9342], ["Al", 0.0191, 0.7331, 0.9876], ["N", 0.9059, 0.9081, 0.4414], ["Hf", 0.0121, 0.037, 0.0695], ["O", 0.5811, 0.7097, 0.083], ["N", 0.8251, 0.881, 0.7235], ["N", 0.6459, 0.4806, 0.4687], ["N", 0.4084, 0.8402, 0.2865], ["Al", 0.4848, 0.9514, 0.5507], ["O", 0.6732, 0.7645, 0.4262], ["Al", 0.3656, 0.4553, 0.1639], ["Al", 0.2111, 0.9095, 0.5775], ["Hf", 0.9173, 0.2252, 0.5447], ["Hf", 0.9098, 0.292, 0.893], ["O", 0.1558, 0.4913, 0.4373], ["Al", 0.7228, 0.6234, 0.4822], ["Al", 0.2743, 0.6298, 0.0289], ["Al", 0.3152, 0.1237, 0.1263], ["Al", 0.6101, 0.1183, 0.33], ["Hf", 0.8235, 0.4447, 0.6563], ["Al", 0.8641, 0.98, 0.8524], ["O", 0.9887, 0.7148, 0.8237], ["N", 0.7653, 0.2507, 0.9942], ["Al", 0.2418, 0.9139, 0.0055], ["Al", 0.1291, 0.1477, 0.3334], ["Al", 0.1109, 0.7328, 0.7076], ["O", 0.1917, 0.1559, 0.7241], ["O", 0.1654, 0.3966, 0.629], ["Hf", 0.1306, 0.4478, 0.2703], ["Hf", 0.6627, 0.3325, 0.12], ["Al", 0.059, 0.5323, 0.86], ["N", 0.896, 0.6726, 0.076], ["O", 0.5914, 0.023, 0.6244], ["O", 0.0858, 0.8688, 0.0133], ["Al", 0.9297, 0.2601, 0.1823], ["N", 0.3931, 0.5138, 0.0079], ["Al", 0.0346, 0.8893, 0.3487], ["N", 0.0376, 0.0262, 0.268], ["Hf", 0.465, 0.8577, 0.1088], ["O", 0.7571, 0.2871, 0.5807], ["Al", 0.3995, 0.3608, 0.9388], ["N", 0.9273, 0.4182, 0.4986], ["O", 0.878, 0.1958, 0.3774], ["N", 0.852, 0.9378, 0.0073], ["Al", 0.1658, 0.308, 0.0048], ["Al", 0.8195, 0.5642, 0.9803], ["O", 0.7831, 0.6288, 0.6328], ["Al", 0.0501, 0.4976, 0.5711], ["Al", 0.3619, 0.0981, 0.907], ["N", 0.4049, 0.0137, 0.0437], ["O", 0.624, 0.1631, 0.1765], ["O", 0.065, 0.2834, 0.2747], ["O", 0.2729, 0.5871, 0.2026], ["Al", 0.7704, 0.866, 0.3683], ["O", 0.8124, 0.3604, 0.2287], ["O", 0.9785, 0.5136, 0.2487], ["Al", 0.3456, 0.6886, 0.2955], ["Al", 0.929, 0.9333, 0.6012], ["O", 0.6922, 0.5003, 0.0366], ["O", 0.1868, 0.0423, 0.0904], ["O", 0.2777, 0.6752, 0.4321], ["O", 0.0978, 0.1781, 0.4886], ["Al", 0.1245, 0.0321, 0.7812], ["Al", 0.2909, 0.4351, 0.5071], ["O", 0.3668, 0.3753, 0.7871], ["O", 0.0419, 0.7335, 0.3079], ["O", 0.3624, 0.4093, 0.3585], ["O", 0.1227, 0.6154, 0.9932], ["O", 0.0614, 0.661, 0.5684], ["Al", 0.7232, 0.0127, 0.6891], ["O", 0.813, 0.8031, 0.2335], ["O", 0.7515, 0.3799, 0.8034], ["Al", 0.1285, 0.7072, 0.4383], ["O", 0.2258, 0.3844, 0.1363], ["Al", 0.9111, 0.6678, 0.2407], ["O", 0.1571, 0.8654, 0.4387], ["O", 0.8218, 0.6043, 0.3598], ["Al", 0.2513, 0.4687, 0.7456], ["O", 0.3299, 0.9928, 0.5221], ["O", 0.9764, 0.509, 0.7161], ["O", 0.1776, 0.6013, 0.7739], ["Hf", 0.7525, 0.7939, 0.0616], ["N", 0.4733, 0.792, 0.5491], ["Al", 0.8607, 0.4525, 0.3532], ["O", 0.4566, 0.1557, 0.7992], ["N", 0.5548, 0.2577, 0.3944], ["Al", 0.5202, 0.7671, 0.4017], ["N", 0.5261, 0.4455, 0.1898], ["Al", 0.3943, 0.2466, 0.3967], ["O", 0.9442, 0.2799, 0.7183], ["O", 0.9979, 0.0617, 0.8699], ["N", 0.3244, 0.7779, 0.0335], ["O", 0.7604, 0.6828, 0.891], ["N", 0.3097, 0.2321, 0.9957], ["O", 0.5609, 0.3052, 0.668], ["O", 0.6339, 0.9286, 0.094], ["O", 0.5091, 0.0164, 0.398], ["Al", 0.8795, 0.0569, 0.3205], ["Al", 0.4165, 0.2609, 0.6895], ["Al", 0.6213, 0.3269, 0.5238], ["Al", 0.5493, 0.5583, 0.0656], ["O", 0.1525, 0.4036, 0.8789], ["Al", 0.3561, 0.6908, 0.5752], ["O", 0.8633, 0.1133, 0.1634], ["N", 0.0785, 0.9175, 0.6711], ["Al", 0.1884, 0.2373, 0.6], ["O", 0.2505, 0.9891, 0.8654], ["O", 0.2531, 0.7781, 0.6508], ["Hf", 0.7254, 0.0734, 0.0431], ["Al", 0.3605, 0.9866, 0.3607], ["Al", 0.8308, 0.7238, 0.758], ["O", 0.7274, 0.0118, 0.3329], ["N", 0.3361, 0.2753, 0.5467], ["Al", 0.5304, 0.4699, 0.3508], ["N", 0.2999, 0.1349, 0.2995], ["O", 0.8521, 0.0717, 0.6121]]}, "structure_after_r2scan": {"lattice_angstrom": [[11.62, -0.124, -0.193], [-0.124, 11.337, 0.083], [-0.193, 0.083, 11.108]], "sites_fractional": [["Hf", 0.6362, 0.2445, 0.8309], ["O", 0.5431, 0.3162, 0.9643], ["N", 0.7445, 0.0921, 0.8352], ["O", 0.3385, 0.5427, 0.6177], ["N", 0.0154, 0.2358, 0.0455], ["O", 0.4818, 0.6309, 0.3427], ["O", 0.9258, 0.4647, 0.9339], ["Al", 0.0178, 0.7279, 0.9903], ["N", 0.9079, 0.9075, 0.4351], ["Hf", 0.0122, 0.0352, 0.0735], ["O", 0.5773, 0.7082, 0.0779], ["N", 0.8284, 0.8842, 0.7198], ["N", 0.6415, 0.4826, 0.4746], ["N", 0.4086, 0.8429, 0.2854], ["Al", 0.488, 0.9521, 0.5597], ["O", 0.6717, 0.7637, 0.427], ["Al", 0.3649, 0.4535, 0.1689], ["Al", 0.2145, 0.9124, 0.5805], ["Hf", 0.9209, 0.2314, 0.5424], ["Hf", 0.9005, 0.287, 0.8976], ["O", 0.1577, 0.4943, 0.4306], ["Al", 0.7226, 0.622, 0.4785], ["Al", 0.272, 0.6258, 0.0241], ["Al", 0.3119, 0.1224, 0.1291], ["Al", 0.609, 0.1134, 0.3334], ["Hf", 0.8259, 0.4442, 0.6534], ["Al", 0.8677, 0.9805, 0.8529], ["O", 0.9895, 0.7133, 0.822], ["N", 0.7557, 0.2527, 0.9969], ["Al", 0.2368, 0.9109, 0.0112], ["Al", 0.1329, 0.1521, 0.3365], ["Al", 0.1137, 0.7332, 0.7091], ["O", 0.1908, 0.1567, 0.7297], ["O", 0.1648, 0.398, 0.6288], ["Hf", 0.1288, 0.4578, 0.2587], ["Hf", 0.6579, 0.3308, 0.1249], ["Al", 0.0572, 0.5278, 0.862], ["N", 0.8924, 0.6726, 0.0727], ["O", 0.5965, 0.0277, 0.6305], ["O", 0.0843, 0.8636, 0.0202], ["Al", 0.9285, 0.2524, 0.2014], ["N", 0.3889, 0.5122, 0.0069], ["Al", 0.0368, 0.8911, 0.3484], ["N", 0.0385, 0.0319, 0.2716], ["Hf", 0.4635, 0.8577, 0.1041], ["O", 0.7594, 0.2847, 0.5704], ["Al", 0.3978, 0.358, 0.9422], ["N", 0.9298, 0.4197, 0.4958], ["O", 0.889, 0.1976, 0.3665], ["N", 0.8513, 0.9361, 0.0086], ["Al", 0.1637, 0.3022, 0.0058], ["Al", 0.8159, 0.5596, 0.978], ["O", 0.7911, 0.6293, 0.6285], ["Al", 0.0525, 0.4983, 0.5701], ["Al", 0.356, 0.0973, 0.9062], ["N", 0.399, 0.0142, 0.0499], ["O", 0.6265, 0.1574, 0.1775], ["O", 0.0716, 0.2905, 0.2794], ["O", 0.2729, 0.5856, 0.2017], ["Al", 0.7693, 0.8629, 0.3654], ["O", 0.8136, 0.3596, 0.2277], ["O", 0.9761, 0.5183, 0.2461], ["Al", 0.3467, 0.6912, 0.293], ["Al", 0.9321, 0.9342, 0.5988], ["O", 0.6885, 0.5012, 0.036], ["O", 0.1848, 0.0396, 0.0929], ["O", 0.2805, 0.6799, 0.4313], ["O", 0.0972, 0.1783, 0.4926], ["Al", 0.1235, 0.0297, 0.7826], ["Al", 0.291, 0.4402, 0.5058], ["O", 0.3634, 0.3741, 0.7867], ["O", 0.0398, 0.7366, 0.3055], ["O", 0.3678, 0.414, 0.3584], ["O", 0.1179, 0.6092, 0.0016], ["O", 0.0682, 0.6602, 0.5653], ["Al", 0.7332, 0.02, 0.6824], ["O", 0.8058, 0.8008, 0.2286], ["O", 0.7485, 0.3789, 0.7978], ["Al", 0.1344, 0.7075, 0.4342], ["O", 0.2266, 0.3806, 0.1373], ["Al", 0.9073, 0.671, 0.2388], ["O", 0.1615, 0.8676, 0.4368], ["O", 0.8184, 0.6032, 0.3559], ["Al", 0.2493, 0.4699, 0.7512], ["O", 0.3359, 0.9928, 0.5282], ["O", 0.9797, 0.5082, 0.714], ["O", 0.1781, 0.6023, 0.7815], ["Hf", 0.7474, 0.7895, 0.0508], ["N", 0.4767, 0.793, 0.5565], ["Al", 0.8667, 0.4559, 0.3466], ["O", 0.4535, 0.1545, 0.8004], ["N", 0.5515, 0.2503, 0.3952], ["Al", 0.5204, 0.7728, 0.4062], ["N", 0.5253, 0.4456, 0.1909], ["Al", 0.3948, 0.2488, 0.398], ["O", 0.9393, 0.2827, 0.7198], ["O", 0.0023, 0.0568, 0.8701], ["N", 0.3215, 0.776, 0.0315], ["O", 0.7601, 0.681, 0.8838], ["N", 0.3059, 0.2294, 0.9955], ["O", 0.5603, 0.3052, 0.6663], ["O", 0.629, 0.926, 0.0668], ["O", 0.5115, 0.0089, 0.4018], ["Al", 0.8808, 0.0515, 0.3258], ["Al", 0.4173, 0.2652, 0.6899], ["Al", 0.6223, 0.325, 0.522], ["Al", 0.5467, 0.556, 0.0626], ["O", 0.1515, 0.4026, 0.8802], ["Al", 0.3569, 0.6956, 0.5814], ["O", 0.8626, 0.1062, 0.1649], ["N", 0.0809, 0.9156, 0.6684], ["Al", 0.1897, 0.2408, 0.6036], ["O", 0.2477, 0.9835, 0.8662], ["O", 0.2552, 0.7801, 0.6553], ["Hf", 0.7287, 0.071, 0.0438], ["Al", 0.3628, 0.9858, 0.3626], ["Al", 0.8348, 0.7257, 0.7544], ["O", 0.7274, 0.0112, 0.3389], ["N", 0.3325, 0.2798, 0.5461], ["Al", 0.529, 0.4788, 0.3525], ["N", 0.2999, 0.1353, 0.3034], ["O", 0.858, 0.0725, 0.6004]]}, "run_times": ["r²SCAN and HSE06 on the channel's crystal in our DFT code (4 atoms): 11 s on 16 vCPUs (Intel Xeon).", "melt, quench and vibrations of the glass with PET-MAD, 6 runs (122 atoms): 2,250 to 2,827 s each on 4 vCPUs (AMD EPYC).", "r²SCAN relaxation of the glass in our DFT code, 6 runs (122 atoms): 107 to 563 s each on 16 vCPUs (AMD EPYC, Intel Xeon).", "levels of the glass in our DFT code, once with HSE06 and twice with dielectric-dependent PBE0, 6 runs (122 atoms): 237 to 898 s each on 16 vCPUs (AMD EPYC, Intel Xeon).", "melt and quench of the insulator on the channel with PET-MAD, 10 runs (305 atoms): 1,563 to 2,465 s each on 16 vCPUs (AMD EPYC).", "r²SCAN relaxation of the stack in our DFT code, 10 runs (395 atoms): 376 to 1,058 s each on 16 vCPUs (AMD EPYC, Intel Xeon)."]}